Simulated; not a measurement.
{"fragment": "SiH4", "formula": "SiH4", "covered_by": "acac*, 3 in the cell, or 1.6 a nm²", "abbreviations": {"acac": "acetylacetonate, C5H7O2"}, "face": "Ir(211)", "about": "Part of a network of reactions for the thermal atomic layer deposition of Ir on itself. The slab was cut from the crystal at rev-vdW-DF2's lattice (a = 3.859 Å), and is 8.5 Å thick, with its lowest 50% of atoms held. It has (111) terraces three atoms wide, between (100) steps. In rev-vdW-DF2's tests of this slab with Cl, CO and an adatom, a finer k-mesh than the energies' moved an energy of adsorption by up to 0.008 eV (0.4%), a wider cell (where the site was the same) by 0.009 eV (0.5%), and more held layers by 0.02 eV (1.2%), where the percentages are of those energies' mean size.", "method": "Plane-wave PAW DFT in our DFT code. rev-vdW-DF2 made the structures and vibrations, from starts that learned potentials proposed, and r²SCAN+rVV10, optB88-vdW and RPBE are single points on those structures. optB88-vdW is close kin to rev-vdW-DF2, so their agreement shows little. RPBE has no dispersion, so it binds large fragments too weakly, to the slab and to each other. A star marks what is adsorbed. Energies are electronic, with no zero-point energy unless they say so. PET-MAD ran with D3 dispersion. The slab is Ir120, with its lowest 60 atoms held, in a cell of 1.82 nm² by 27.5 Å, with a dipole correction. Its k-mesh is 2×2 shifted for structures and 2×2 shifted for energies, which are extrapolated from a Gaussian smearing of 0.2 eV. Each energy had a search for lower electronic states. rev-vdW-DF2's also tested for a magnet, and the other methods have spin only where it found one. In a bond or a structure the slab's atoms are marked (s) and the layer's (l), and z is from the slab's highest atom under the layer alone. Atoms count as bonded within 1.22 times the sum of their covalent radii plus 0.1 Å, and hollows of different stacking aren't told apart. Wavenumbers are with the slab held still, so by the reduced mass the stretch of a bond to one of its atoms is too low, by up to about half where that atom is much the lighter. The layer is held still too, so the stretch of a heavy atom's bond to one of its light atoms can be several times too low. The layer's copies are spectators, and whatever the equation names is added to them. Every structure has that same count, which stay whole on the slab but are arranged anew, and its energy is taken against the layer alone, as its own search arranged it, which needn't be the lowest way. What is added can squeeze the spectators into the rest of a small cell, which can cost more than on a wide face at this coverage. Only a metal atom that is added, bare or in a complex, may bond to spectators, and not if one of its ligands is their like. Any other bond to one counts as another species, and so as another step. Whether such a layer would form, or last at a process's temperature, isn't tested here.", "the_layer_alone_in_rev-vdW-DF2": {"copies_by_their_bonds": {"C to 1 Ir (×2); O to 1 Ir (×2)": 2, "C to 1 Ir (×3); O to 1 Ir (×2)": 1}}, "known_errors": ["Against 9 binding energies of H, O and small molecules on Ru, Rh and Ir, derived from measurements, the mean absolute error was 0.33 eV (29% of the mean size) in rev-vdW-DF2, 0.49 (43%) in r²SCAN+rVV10, 0.33 (29%) in optB88-vdW and 0.29 (25%) in RPBE. In rev-vdW-DF2, all of them were too strong. RPBE's error is mostly that of NH₃ and two alkanes, which it binds too weakly or not at all. In rev-vdW-DF2, 7 differences between them of over 0.2 eV (0.61 on average) were 25% off, and 100% had the right sign. So rev-vdW-DF2 missed our pass mark (0.2 eV and 25%, with differences under 50% off and 85% right in sign). Trends between faces are barely tested. No measured case had a halogen, a precursor or a large ligand, or was on Mo or a compound.", "That check is of clean faces. Among spectators only two values were checked, water's binding among O on Ru and CO's barrier to burning among O on Rh (with 0.44 of a layer, against the measured 0.5), and the mean absolute error was 0.18 eV (20% of the mean size) in rev-vdW-DF2, 0.33 (37%) in r²SCAN+rVV10, 0.18 (21%) in optB88-vdW and 0.27 (30%) in RPBE. These are too few for a pass.", "A lower arrangement may exist. A fragment that is no step's reactant has seldom had such a start.", "Of 161 random states and tops on covered faces, a search twice as long from another seed found one lower by over 0.1 eV for 29 (18%), by 1.12 eV at most, and only a higher one for 25. It found one for 1 of the 2 that had none.", "In 14 random cases with no spin in the narrower cells, VASP's r²SCAN+rVV10 gave the saddles' heights over their two ends within 0.008 eV of this program's on average (1.0% of their mean size), and 0.04 eV at worst."], "search": "The learned potential PET-MAD relaxed 56 starts, and then 48 changes to the lowest. The starts brought the free molecule down onto the layer or into a hole in it, so a lower form may lie behind a barrier. Some were set aside, as it broke up (39 starts). Another learned potential relaxed the lowest again. DFT relaxed 5 of the proposed structures.", "reaction": "SiH4(g) → SiH4*", "its_energy_eV": {"covered": {"rev-vdW-DF2": -0.23, "r²SCAN+rVV10": -0.25, "optB88-vdW": -0.32, "RPBE": 0.14, "range": "0.46 eV, 196% of their mean size (0.09 eV without RPBE)", "signs": "differ, but only by RPBE's"}}, "in_rev-vdW-DF2": {"bonded": "it lies clear of the slab", "bonds_to_the_slab_Å": "none, and the nearest contact is 4.29 Å", "own_bonds_Å": {"Si1–H2": 1.49, "Si1–H3": 1.49, "Si1–H4": 1.49, "Si1–H5": 1.49}, "bader_charge_e": 0.01, "bader_charges_e": {"Si1": 2.63, "H2": -0.65, "H3": -0.65, "H4": -0.65, "H5": -0.66}, "work_function_eV": {"the_layer_alone": 3.97, "with_it": 4.04}, "wavenumbers_cm-1": "44 61 69 148 171 194 876 888 890 947 948 2162 2172 2187 2191", "to_the_nearest_spectators_Å": ["H4–H(l) 3.06", "Si1–H(l) 3.10", "Si1–O(l) 3.29"], "structure_Å": "Si1 0.00 0.00 4.94; H2 0.49 1.40 4.90; H3 1.11 -0.94 4.62; H4 -1.13 -0.18 3.98; H5 -0.50 -0.29 6.32; H(l) -3.88 -1.36 3.36; H(l) 0.29 -1.97 2.56; O(l) 0.86 0.71 1.85"}, "notes": ["On the clean face it relaxed to SiH2* + 2 H*.", "Some of the clean face's values are from a cell of another width."], "doubts": ["Some of these results are doubtful; see the notes after them."], "notes_on_the_results": {"doubts": ["On PET-MAD 39 of 56 starts of SiH4* broke up, so it may split where it reaches the slab, as most of those starts put it in a ready hole in the layer. Its state is only the lowest that stayed whole."]}, "run_times": ["a search for a fragment's layers with the learned potential PET-MAD (260 atoms): 10,130 s on 16 vCPUs (AMD EPYC).", "anneals by molecular dynamics, and relaxations with a learned potential, and not DFT (162 atoms): 131 s on one shared H100.", "relaxations with a learned potential, and not DFT, 2 runs (162 to 167 atoms): 2 to 5 s each on one shared H100.", "rev-vdW-DF2 relaxation of a slab in our DFT code, 10 runs (162 to 167 atoms): 557 to 1,941 s each on 16 vCPUs (AMD EPYC, Intel Xeon).", "rev-vdW-DF2 single point on a slab in our DFT code, with a search for lower electronic states, 6 runs (162 to 167 atoms): 128 to 1,807 s each on 16 vCPUs (AMD EPYC, Intel Xeon).", "a search for a fragment's poses with the learned potential PET-MAD (125 atoms): 519 s on 16 vCPUs (Intel Xeon).", "a search for a fragment's poses among spectators with the learned potential PET-MAD (167 atoms): 923 s on 16 vCPUs (AMD EPYC).", "r²SCAN+rVV10 single point on a slab in our DFT code, with a search for lower electronic states, 3 runs (162 to 167 atoms): 316 to 869 s each on 16 vCPUs (AMD EPYC, Intel Xeon).", "optB88-vdW single point on a slab in our DFT code, with a search for lower electronic states, 3 runs (162 to 167 atoms): 122 to 160 s each on 16 vCPUs (AMD EPYC, Intel Xeon).", "RPBE single point on a slab in our DFT code, with a search for lower electronic states, 3 runs (162 to 167 atoms): 85 to 100 s each on 16 vCPUs (AMD EPYC).", "rev-vdW-DF2 force constants of an adsorbate by finite differences in our DFT code (167 atoms): 1,353 s on 16 vCPUs (AMD EPYC)."]}